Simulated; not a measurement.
{"property": "binding energies and charge levels of a defect pair", "host": "monoclinic HfO₂", "formula": "HfO2", "space_group": "P2_1/c", "defect": "a vacancy of Hf next to an interstitial Li", "symbol": "v_Hf–Li_i", "method": "The defects' values and the gaps are calculated by DFT, and not measured. The main ones are the hybrid HSE06's, with PBE0's and r²SCAN's beside them where those were obtained. The program is the DFT code (and for some runs version 0.2.0), a plane-wave PAW code, at 420 eV, with one mean-value k-point in each supercell. In every functional the cell is held at r²SCAN's lattice, and the host's sites and the distances between them are r²SCAN's. At each charge r²SCAN relaxed many starts in the small cell (sites, bonds made or broken, spins and random moves), and the best of those in the main cell. HSE06 then relaxed the best few at the charges that might be stable, with further starts where a carrier might settle on one atom. PBE0, whose gap is wider, relaxed HSE06's lowest states again. Charged cells have Kumagai and Oba's correction (Phys. Rev. B 89, 195205), by our own code, with the static permittivity. Band edges are the perfect crystal's in the same functional, a hybrid's from a coarse mesh plus r²SCAN's change to a fine one, and they aren't shifted to the measured gap. As a check of the size, r²SCAN's lowest structures were relaxed again in the large cell. There is no spin–orbit coupling, dispersion term or vibrational energy. Each run's spin is collinear and fixed. Open shells with no net spin were tried only on dangling bonds in a covalent crystal, or where some moments had turned over by themselves. Holes on separate anions were mostly tried only with parallel spins, so their net spin is undecided.", "known_error": "Against 60 measured levels of pairs, most of them in Si and none a deep one in an oxide, this method's HSE06 missed by 0.09 eV on average and by at most 0.42, so close levels or spins may be in the wrong order, and 14 of the 60 came out metastable or at or beyond a band's edge. Against 18 measured binding energies HSE06 missed by 0.21 eV on average and by at most 0.74, nearly always binding too strongly. Other functionals' values weren't checked against measurements. Levels in wide-gap oxides and nitrides are probably less sure, since they move with the share of exact exchange. The large cell moved about 95% of r²SCAN's levels and bindings by 0.09 eV or less, though it tends to move a layered host's further. Searching 61 defects again, with three times the random moves, found a lower state in HSE06 for 5 of them, by 0.2 to 0.5 eV, and at 7 of 183 stable charges.", "definitions": "The two parts are nearest neighbours of their kinds of site, and an interstitial lies beside its partner or on an atom beside it. A binding energy is the separate parts' energy less the pair's, so it's positive where they attract. At a fixed charge the parts share it in the cheapest way that their counted states allow, which may leave a hole (h⁺) or an electron (e⁻) to the crystal. At a given Fermi level each has its own stable charge, and electrons come and go at that level. A neutral defect is the lowest of its neutral state and its charged ones with their carriers given to the crystal, at the band's edge or self-trapped. Each charge has the lowest sites, shape and spin that were found for it, so a level may join states on unlike sites. Levels are thermodynamic. Stable charges, structures and unlabelled values are HSE06's. A level at or just beyond an edge is of a localised state, and may lie inside the real gap, above all where HSE06's is too narrow. Another functional's values are for the same charges, from its own valence band, and may lie outside its own gap. They're left out where no such state was obtained in it, or its lowest isn't counted. A state isn't counted if a carrier has over 30% of its weight spread on the far half of the atoms, so shallow, hydrogen-like levels are missing, and such a donor or acceptor shows as charged across the gap. Nor is one in which the host breaks down at an extreme charge, by joining its anions with more holes than the parts bring or by further atoms leaving their sites, though most that have a milder charge's shape do count, as do most pairs with v_O at +2. Such states weren't searched in full. A state's energy is its cell's less the perfect cell's, with its electrons exchanged at the valence band's top and no reservoir for its atoms. Its nearest atoms are in Å from its middle. An atom's moment is the spin in its share of the cell, which can be a neighbour's dangling bond's. A small v is a vacancy.", "notes_with_values_in_HSE06_unless_they_name_another_method": ["Some of these results are doubtful; see the notes after them."], "band_gap_eV": {"HSE06": 5.69, "PBE0": 6.45, "r2SCAN": 4.59}, "binding_energies": {"at_fixed_charge": [{"reaction": "v_Hf(+1) + Li_i(+1) → v_Hf–Li_i(+2)", "binding_eV": {"HSE06": 1.59}}, {"reaction": "v_Hf(0) + Li_i(+1) → v_Hf–Li_i(+1)", "binding_eV": {"HSE06": 2.09, "PBE0": 2.09, "r2SCAN": 2.08, "r2SCAN_in_the_large_cell": 2.09}}, {"reaction": "v_Hf(-2) + Li_i(+1) → v_Hf–Li_i(-1)", "binding_eV": {"HSE06": 3.18, "PBE0": 3.19, "r2SCAN": 3.16, "r2SCAN_in_the_large_cell": 3.21}}, {"reaction": "v_Hf(-4) + Li_i(+1) → v_Hf–Li_i(-3)", "binding_eV": {"HSE06": 3.91, "PBE0": 3.92, "r2SCAN": 3.89, "r2SCAN_in_the_large_cell": 3.89}}], "by_fermi_level_in_HSE06": [{"fermi_level": "the host's own trapped hole's", "reaction": "v_Hf(+1) + Li_i(+1) → v_Hf–Li_i(+2)", "doubt": "Undecided, since in HSE06 it would move by -0.8 eV with the rearranged states that aren't counted.", "binding_eV": {"HSE06": 1.59}}, {"fermi_level": "mid-gap", "reaction": "v_Hf(-4) + Li_i(+1) → v_Hf–Li_i(-3)", "binding_eV": {"HSE06": 3.91}}, {"fermi_level": "the conduction band's bottom", "reaction": "v_Hf(-4) + Li_i(-1) → v_Hf–Li_i(-3) + 2 e⁻", "binding_eV": {"HSE06": 3.37}}], "between_neutral_defects_in_HSE06": {"binding_eV": {"HSE06": 5.99}, "with_their_carriers_in_the_crystal": []}}, "stable_charges_in_HSE06": [2, 1, -1, -3], "charge_transition_levels": [{"transition": "(+2/+1)", "above_valence_band_eV": {"HSE06": 0.26}, "below_conduction_band_in_HSE06_eV": 5.43}, {"transition": "(+1/-1)", "above_valence_band_eV": {"HSE06": 1.49, "PBE0": 1.88, "r2SCAN": 0.67, "r2SCAN_in_the_large_cell": 0.65}, "below_conduction_band_in_HSE06_eV": 4.19}, {"transition": "(-1/-3)", "above_valence_band_eV": {"HSE06": 1.7, "PBE0": 2.09, "r2SCAN": 0.85, "r2SCAN_in_the_large_cell": 0.86}, "below_conduction_band_in_HSE06_eV": 3.98}], "levels_of_metastable_charges_between": [{"transition": "(+1/0)", "above_valence_band_eV": {"HSE06": 1.52, "PBE0": 1.9, "r2SCAN": 0.61, "r2SCAN_in_the_large_cell": 0.57}, "below_conduction_band_in_HSE06_eV": 4.17}, {"transition": "(0/-1)", "above_valence_band_eV": {"HSE06": 1.47, "PBE0": 1.85, "r2SCAN": 0.74, "r2SCAN_in_the_large_cell": 0.73}, "below_conduction_band_in_HSE06_eV": 4.22}, {"transition": "(-1/-2)", "above_valence_band_eV": {"HSE06": 2.04, "r2SCAN": 1.04}, "below_conduction_band_in_HSE06_eV": 3.65}, {"transition": "(-2/-3)", "above_valence_band_eV": {"HSE06": 1.37, "r2SCAN": 0.67}, "below_conduction_band_in_HSE06_eV": 4.32}], "parts_alone": {"v_Hf": {"stable_charges_in_HSE06": [1, 0, -1, -4], "charge_transition_levels": [{"transition": "(+1/0)", "above_valence_band_eV": {"HSE06": 0.75, "r2SCAN": -0.04}, "below_conduction_band_in_HSE06_eV": 4.94}, {"transition": "(0/-1)", "above_valence_band_eV": {"HSE06": 1.98, "PBE0": 2.36, "r2SCAN": 1.12, "r2SCAN_in_the_large_cell": 1.09}, "below_conduction_band_in_HSE06_eV": 3.71}, {"transition": "(-1/-4)", "above_valence_band_eV": {"HSE06": 2.08, "PBE0": 2.47, "r2SCAN": 1.25, "r2SCAN_in_the_large_cell": 1.24}, "below_conduction_band_in_HSE06_eV": 3.61}], "levels_of_metastable_charges_between": [{"transition": "(-1/-2)", "above_valence_band_eV": {"HSE06": 2.11, "PBE0": 2.49, "r2SCAN": 1.3, "r2SCAN_in_the_large_cell": 1.32}, "below_conduction_band_in_HSE06_eV": 3.58}, {"transition": "(-2/-3)", "above_valence_band_eV": {"HSE06": 2.25, "PBE0": 2.63, "r2SCAN": 1.29, "r2SCAN_in_the_large_cell": 1.26}, "below_conduction_band_in_HSE06_eV": 3.44}, {"transition": "(-3/-4)", "above_valence_band_eV": {"HSE06": 1.89, "PBE0": 2.28, "r2SCAN": 1.15, "r2SCAN_in_the_large_cell": 1.14}, "below_conduction_band_in_HSE06_eV": 3.8}]}, "Li_i": {"stable_charges_in_HSE06": [1, -1], "charge_transition_levels": [{"transition": "(+1/-1)", "above_valence_band_eV": {"HSE06": 5.42, "PBE0": 5.82, "r2SCAN": 4.61, "r2SCAN_in_the_large_cell": 4.6}, "below_conduction_band_in_HSE06_eV": 0.27}], "levels_of_metastable_charges_between": [{"transition": "(+1/0)", "above_valence_band_eV": {"HSE06": 5.43, "PBE0": 5.83, "r2SCAN": 4.58, "r2SCAN_in_the_large_cell": 4.58}, "below_conduction_band_in_HSE06_eV": 0.26}, {"transition": "(0/-1)", "above_valence_band_eV": {"HSE06": 5.41, "PBE0": 5.81, "r2SCAN": 4.65, "r2SCAN_in_the_large_cell": 4.63}, "below_conduction_band_in_HSE06_eV": 0.28}]}}, "states": [{"method": "HSE06", "charge": 2, "stable_for_fermi_levels_eV": [0.0, 0.26], "net_spin_μB": 1, "structure": "One O lies between the sites, with 2 O at 1.39 to 1.42 Å, 1 Li at 1.92 Å and 1 Hf at 2.64 Å. One Li lies 0.82 Å from a 7-fold site of Hf, with 5 O at 1.92 to 2.06 Å. A 3-fold site of O is empty, 1.63 Å from the O and 2.72 Å from the Li. Those two atoms are 1.92 Å apart. Its largest moments, in μB, are 0.78 on O.", "energy_eV": {"HSE06": 15525.913}, "of_which_Kumagai_Oba_correction_eV": -0.234, "nearest_atoms": ["O 0.35 0.66 0.16", "Li -1.44 0.14 -0.29", "O 0.62 1.75 -0.66", "O 0.28 1.08 1.51", "O -1.52 -1.29 -1.67", "O -2.29 1.46 0.94", "O -1.79 1.40 -1.83", "O -1.83 -1.35 1.08", "O 3.09 -1.26 0.94", "Hf 2.35 -2.48 -0.68", "Hf 1.92 -0.10 2.15", "O 1.43 -1.51 -2.29", "O 0.63 -1.56 2.67", "O 0.50 -3.28 -0.76", "O 2.92 1.41 0.86", "O -4.06 -0.81 0.11", "Hf -2.88 -2.35 -0.50", "Hf -3.28 -0.14 2.03", "O -3.76 -1.54 -2.46"], "next_state_found": {"method": "HSE06", "higher_by_eV": {"HSE06": 0.93}, "net_spin_μB": 3, "structure": "One Li lies 0.46 Å from a 7-fold site of Hf, with 7 O at 2.03 to 2.45 Å. Of the host's other atoms, these have drawn together: O–O from 2.79 to 1.31 Å. Of the host's other atoms, these have drawn apart: Hf–O from 2.14 to 3.15 Å. Its largest moments, in μB, are 0.89 on O, 0.51 on O, 0.48 on O, 0.45 on O and 0.43 on O."}}, {"method": "HSE06", "charge": 1, "stable_for_fermi_levels_eV": [0.26, 1.49], "net_spin_μB": 0, "structure": "One O lies between the sites, with 2 O at 1.39 to 1.42 Å, 1 Li at 1.90 Å and 1 Hf at 2.63 Å. One Li lies 0.80 Å from a 7-fold site of Hf, with 5 O at 1.90 to 2.06 Å. A 3-fold site of O is empty, 1.61 Å from the O and 2.71 Å from the Li. Those two atoms are 1.90 Å apart.", "energy_eV": {"HSE06": 15526.171}, "of_which_Kumagai_Oba_correction_eV": -0.19, "nearest_atoms": ["O 0.35 0.65 0.16", "Li -1.43 0.15 -0.29", "O 0.61 1.73 -0.67", "O 0.28 1.09 1.51", "O -1.40 -1.25 -1.62", "O -2.29 1.47 0.94", "O -1.83 1.38 -1.83", "O -1.83 -1.33 1.08", "O 3.09 -1.26 0.93", "Hf 2.35 -2.48 -0.69", "Hf 1.92 -0.11 2.15", "O 1.45 -1.53 -2.30", "O 0.62 -1.56 2.65", "O 0.52 -3.30 -0.77", "O 2.91 1.41 0.85", "O -4.06 -0.80 0.13", "Hf -2.88 -2.31 -0.57", "Hf -3.29 -0.15 2.02"], "next_state_found": {"method": "HSE06", "higher_by_eV": {"HSE06": 0.36}, "net_spin_μB": 0, "structure": "One O lies between the sites, with 2 O at 1.42 Å and 2 Hf at 2.42 to 2.54 Å. One Li lies 0.52 Å from a 7-fold site of Hf, with 7 O at 1.98 to 2.48 Å. A 3-fold site of O is empty, 2.90 Å from the O and 2.45 Å from the Li. Those two atoms are 2.48 Å apart."}}, {"method": "HSE06", "charge": 0, "stable_for_fermi_levels_eV": null, "net_spin_μB": 1, "structure": "One O lies between the sites, with 1 O at 1.30 Å and 1 Hf at 2.35 Å. One Li lies 0.63 Å from a 7-fold site of Hf, with 3 O at 1.88 to 1.99 Å. A 3-fold site of O is empty, 1.01 Å from the O and 2.52 Å from the Li. Those two atoms are 2.45 Å apart. Its largest moments, in μB, are 0.49 on O and 0.42 on O.", "energy_eV": {"HSE06": 15527.691}, "of_which_Kumagai_Oba_correction_eV": 0}, {"method": "HSE06", "charge": -1, "stable_for_fermi_levels_eV": [1.49, 1.7], "net_spin_μB": 0, "structure": "One Li lies 0.39 Å from a 7-fold site of Hf, with 5 O at 1.92 to 2.31 Å. Of the host's other atoms, these have drawn together: O–O from 2.79 to 1.45 Å. Of the host's other atoms, these have drawn apart: Hf–O from 2.14 to 3.00 Å.", "energy_eV": {"HSE06": 15529.161}, "of_which_Kumagai_Oba_correction_eV": 0.37, "nearest_atoms": ["Li 0.00 0.00 0.00", "O 1.69 -0.82 0.42", "O -0.79 -1.17 -1.41", "O 1.03 1.82 0.17", "O -1.26 -1.25 1.32", "O 0.94 1.42 1.56", "O -1.22 1.51 -1.65", "O -1.76 1.57 1.19"], "next_state_found": {"method": "HSE06", "higher_by_eV": {"HSE06": 0.85}, "net_spin_μB": 2, "structure": "One Li lies 0.38 Å from a 7-fold site of Hf, with 4 O at 1.93 to 2.25 Å. Its largest moments, in μB, are 0.90 on O and 0.78 on O."}}, {"method": "HSE06", "charge": -2, "stable_for_fermi_levels_eV": null, "net_spin_μB": 1, "structure": "One Li lies on a 7-fold site of Hf, with 6 O at 1.93 to 2.47 Å. Its largest moments, in μB, are 0.89 on O.", "energy_eV": {"HSE06": 15531.199}, "of_which_Kumagai_Oba_correction_eV": 0.924}, {"method": "HSE06", "charge": -3, "stable_for_fermi_levels_eV": [1.7, 5.69], "net_spin_μB": 0, "structure": "One Li lies on a 7-fold site of Hf, with 5 O at 1.92 to 2.48 Å.", "energy_eV": {"HSE06": 15532.571}, "of_which_Kumagai_Oba_correction_eV": 1.648, "nearest_atoms": ["Li 0.00 0.00 0.00", "O 1.56 1.09 0.25", "O 0.92 -1.59 -0.78", "O 0.50 -0.69 1.96", "O -0.95 1.52 -1.55", "O -1.43 1.63 1.20", "O -1.96 -1.22 1.05", "O -1.51 -1.16 -1.80"]}], "search": {"charges_tried": [-5, -4, -3, -2, -1, 0, 1, 2], "r2SCAN_relaxations_in_the_small_cell": 466, "r2SCAN_relaxations_in_the_main_cell": 42, "HSE06_relaxations": 43}, "host_crystal": {"lattice": "relaxed in r²SCAN", "primitive_cell_Å": ["5.1140 0.0000 -0.0063", "0.0000 5.1815 0.0000", "-0.8642 0.0000 5.2243"], "atoms_Å": ["Hf 0.8923 0.2168 1.5230", "Hf 3.3574 4.9648 3.6950", "Hf 3.7896 2.8075 1.0828", "Hf 0.4602 2.3740 4.1351", "O -0.1845 3.8465 2.7241", "O 4.4343 1.3350 2.4938", "O 4.0022 1.2557 5.1060", "O 0.2476 3.9258 0.1120", "O 1.6318 0.8613 3.4243", "O 2.6180 4.3202 1.7937", "O 2.1859 3.4521 4.4058", "O 2.0639 1.7294 0.8121"], "static_permittivity_in_r2SCAN_xx_yy_zz": [19.8, 18.3, 15.0], "supercells": {"small": {"atoms": 96, "nearest_image_Å": 10.6}, "main": {"atoms": 144, "nearest_image_Å": 12.4, "matrix": [[-1, 2, -1], [1, 2, 1], [2, -1, -1]], "k_point": [0.23, -0.23, -0.208]}, "large": {"atoms": 288, "nearest_image_Å": 15.9}}}, "notes_on_the_results": {"notes_with_values_in_HSE06_unless_they_name_another_method": ["v_Hf–Li_i(+2) has more of the host's atoms off their sites than at -3, so its further carriers may be held by the rearranged host as much as by the defect.", "v_Hf–Li_i(+2) wasn't searched in full, and its shape wasn't carried to further charges.", "v_Hf–Li_i(+1) has more of the host's atoms off their sites than at -3, so its further carriers may be held by the rearranged host as much as by the defect.", "v_Hf–Li_i(0) has more of the host's atoms off their sites than at -3, so its further carriers may be held by the rearranged host as much as by the defect.", "v_Hf–Li_i(-3) is simply that atom on the vacancy's site.", "v_Hf(+1) is metastable: in r²SCAN the same atoms are 0.15 eV lower as another defect, which isn't counted and wasn't itself searched. There: One O lies 0.82 Å from a 7-fold site of Hf, with 2 O at 1.31 to 1.41 Å. A 3-fold site of O is empty, 1.85 Å from the O. Its largest moments, in μB, are 0.39 on O and 0.38 on O.", "v_Hf(+1) has more of the host's atoms off their sites than at -4, so its further carriers may be held by the rearranged host as much as by the defect.", "v_Hf(+1) wasn't searched in full, and its shape wasn't carried to further charges or to pairs, so a pair's binding against it may be too weak.", "v_Hf(0) has more of the host's atoms off their sites than at -4, so its further carriers may be held by the rearranged host as much as by the defect.", "v_Hf(-1) has more of the host's atoms off their sites than at -4, so its further carriers may be held by the rearranged host as much as by the defect.", "v_Hf(-2) has more of the host's atoms off their sites than at -4, so its further carriers may be held by the rearranged host as much as by the defect.", "v_Hf(-4) has a charge correction of 2.8 eV, so its energy is less sure.", "v_Hf(+2) has a state in which atoms of the host have joined or left their sites to take the further holes, which isn't counted. It would lie under the less positive charges for a Fermi level below 0.83 eV.", "Li_i(-1) has more electrons than such parts usually hold, near the conduction band, so some may be the host's own.", "In HSE06 the host traps a hole by itself, 0.10 eV from the band's edge, so a further one that a defect holds no more than 0.05 eV deeper isn't counted."]}, "run_times": ["search of many r²SCAN relaxations, four at a time, in the small cell, 13 runs (95 to 97 atoms): 2,367 to 5,712 s each on 16 vCPUs (AMD EPYC).", "r²SCAN relaxation, in the main cell, 43 runs: 79 to 838 s each on 8 vCPUs (AMD EPYC, Intel Xeon).", "HSE06 band edges, in the primitive cell (12 atoms): 17 s on 32 vCPUs (AMD EPYC).", "r²SCAN band edges, in the primitive cell, 2 runs (12 atoms): 8 to 42 s each on 32 vCPUs (AMD EPYC).", "HSE06 relaxation, in the main cell, 44 runs: 7 to 47 s each on one H100.", "HSE06 relaxation, in the main cell, which ended unfinished: 43 s on one H100.", "r²SCAN relaxation, in the large cell: 94 s on 32 vCPUs (AMD EPYC).", "r²SCAN relaxation, in the large cell, 4 runs: 7 to 15 s each on one H100.", "PBE0 relaxation, in the main cell, 5 runs: 6 to 14 s each on one H100.", "PBE0 band edges, in the primitive cell (12 atoms): 15 s on 32 vCPUs (AMD EPYC)."]}